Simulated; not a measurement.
{"material": "amorphous Si₅₁Ba₃₁Ge₁₁B₇ oxide", "nominal_atomic_percent": {"B": 2.64, "Ba": 11.68, "Ge": 4.14, "O": 62.34, "Si": 19.21}, "how_its_cells_were_made": "The learned potential PET-MAD-S 1.6 cooled 6 melts of about 99 atoms (starting temperature 4200 to 4500 K) at 110 to 120 K/ps, with its pressure corrected to DFT's, to 45% of their starting temperature, and then to 300 K in a few ps. VASP, in r²SCAN+rVV10 without spin, then relaxed each glass's atoms and volume at 0 K. Springs kept the hot anions from pairing. So fast a quench leaves more disorder than a real glass has, and the composition may really crystallise or unmix.", "caution": "Some of these results are doubtful; see the notes after them.", "cell": "Number 3 of 6. One cell's values scatter about the glass's.", "atoms_in_the_cell": {"B": 2, "Ba": 12, "Ge": 4, "O": 61, "Si": 19}, "structure": {"method": "A learned potential's quench, last relaxed in r²SCAN+rVV10 by our DFT code.", "cubic_cell_side_angstrom": 11.639, "positions_angstrom": {"B": [[4.79, 8.38, 11.5], [7.06, 6.87, 2.2]], "Ba": [[2.63, 1.71, 2.21], [2.04, 3.43, 6.35], [6.31, 7.35, 8.95], [5.38, 1.63, 5.92], [8.2, 3.47, 8.63], [0.76, 8.72, 3.23], [7.99, 8.07, 5.6], [7.34, 1.85, 1.57], [4.4, 0.03, 9.92], [0.27, 6.81, 7.4], [4.26, 5.49, 3.29], [2.42, 5.68, 11.03]], "Ge": [[9.46, 11.0, 3.96], [7.54, 5.07, 0.04], [9.49, 0.42, 9.88], [2.37, 11.15, 5.33]], "O": [[6.58, 4.19, 3.31], [2.88, 10.36, 3.82], [9.22, 0.3, 2.29], [10.98, 9.5, 7.81], [11.14, 4.75, 4.16], [1.25, 4.72, 9.06], [11.1, 10.94, 3.27], [8.43, 1.41, 10.75], [6.11, 10.51, 5.61], [3.68, 2.46, 7.91], [10.49, 2.16, 1.11], [0.04, 7.29, 0.5], [1.08, 9.96, 5.78], [0.58, 9.73, 11.62], [8.83, 3.09, 4.06], [10.01, 10.01, 5.47], [11.41, 4.66, 0.75], [11.11, 1.82, 3.52], [10.4, 8.44, 10.13], [2.16, 0.22, 11.02], [8.6, 5.59, 4.49], [6.16, 6.42, 6.47], [9.59, 1.23, 8.24], [4.87, 1.78, 0.42], [4.27, 8.71, 5.33], [5.02, 9.61, 11.45], [7.52, 6.56, 1.04], [10.1, 6.39, 2.43], [10.7, 3.4, 10.32], [5.38, 9.78, 3.18], [7.1, 3.97, 5.95], [2.02, 3.84, 3.62], [8.69, 8.15, 8.1], [5.54, 4.47, 8.06], [1.63, 5.96, 5.16], [10.57, 2.56, 6.07], [6.2, 0.63, 3.65], [7.92, 10.1, 3.78], [6.02, 2.02, 8.84], [2.37, 1.17, 4.97], [11.57, 0.25, 6.81], [10.53, 7.28, 4.91], [3.67, 10.98, 6.53], [6.17, 4.1, 0.45], [6.57, 7.24, 3.27], [8.92, 10.48, 9.35], [9.13, 0.75, 4.99], [3.36, 7.96, 2.89], [4.52, 4.29, 5.63], [1.3, 7.74, 9.85], [11.15, 0.17, 10.39], [3.6, 4.01, 1.08], [7.71, 5.54, 10.08], [5.24, 9.37, 7.88], [4.67, 7.13, 11.36], [0.29, 2.45, 8.24], [4.34, 3.7, 10.22], [8.87, 4.08, 0.6], [0.45, 0.33, 1.29], [10.48, 4.7, 8.04], [1.05, 6.06, 2.51]], "Si": [[11.25, 10.34, 6.45], [9.96, 2.1, 4.63], [9.68, 9.14, 8.84], [4.85, 3.11, 8.76], [4.72, 3.35, 0.15], [10.11, 6.01, 4.06], [10.88, 1.59, 7.36], [5.74, 4.89, 6.46], [4.83, 9.79, 6.43], [4.01, 9.11, 3.73], [0.22, 8.34, 10.84], [0.72, 11.37, 11.41], [1.11, 5.11, 3.91], [11.39, 6.07, 1.51], [7.7, 4.21, 4.4], [10.79, 0.82, 2.19], [11.52, 3.91, 8.96], [6.42, 10.74, 3.98], [10.36, 3.49, 0.27]]}}, "density": {"method": "The volume that VASP's r²SCAN+rVV10 gave after the learned potential's quench.", "known_error": "It was 4% from the measured density (root mean square) in 45 oxide glasses and dense films.", "g_per_cm3": 3.65}, "thermal_conductivity": {"method": "Calculated by the harmonic theory of Allen and Feldman, in r²SCAN+rVV10 without spin, by our plane-wave PAW DFT code. That relaxed the cell's atoms again at its volume, to 0.003 eV/Å, and found its force constants by perturbation theory, at 500 eV and Γ. They were interpolated to 4×4×4 wavevectors, with the long-ranged forces of the Born charges. A mode's diffusivity sums its couplings to the others by the heat flux, and we gave that sum's delta function a Gaussian's standard deviation of 1.2 meV, which is four spacings of the lower half of the modes. The modes have Bose–Einstein statistics, and the structure is frozen at every temperature. Anharmonicity, the long free paths of sound waves, any electrons' heat and a film's interfaces are left out.", "known_error": "It usually reads low, and it failed its check on films. For about 55 bulk oxide glasses at room temperature, it gave a median 0.8 of the measured value, and 0.65 to 1.1 for eight in ten. About a quarter of those were measured as diffusivities, which we multiplied by our own heat capacities. For 19 oxide and nitride films the median was 0.8 too, but that range was 0.5 to 1.6, and it predicted the changes between one laboratory's films no better than assuming none. In–Zn and In–Ga–Zn oxides read 0.45 to 0.75, and no oxide of Hf or Zr could be checked. Other temperatures are nearly unchecked, and the cold values can be much lower still, as Si₃N₄'s was at 100 K.", "at_300_k_w_per_m_k": 0.474, "along_x_y_and_z_at_300_k_w_per_m_k": [0.414, 0.493, 0.514], "by_temperature_w_per_m_k": {"100 K": 0.3, "150 K": 0.371, "200 K": 0.417, "250 K": 0.449, "300 K": 0.474, "400 K": 0.508, "500 K": 0.529, "600 K": 0.543}}, "dielectric_response": {"method": "Perturbation theory in r²SCAN+rVV10 by our DFT code, on a shifted 2×2×2 mesh, with the ions' part from the harmonic modes at Γ. One soft mode can dominate that part in a cell.", "known_error": "These weren't themselves checked against measurements. In 356 oxide cells both constants were a median 2% above those of a method in VASP, whose static constant erred by about 25% against measured oxides. That one was 1.6 to 1.8 times too high for five of nine films with much La or Zr, and only 0.4 to 0.6 of the four highest measured constants, those of Nb₂O₅, SrTa₂O₆, LaLuO₃ and a bismuth borate.", "electronic_dielectric_constant": 2.6, "static_dielectric_constant": 8.28, "mean_born_charges_e": {"B": 1.59, "Ba": 2.61, "Ge": 3.21, "O": -1.74, "Si": 3.09}}, "notes_on_the_results": {"caution": ["In this cell, as last relaxed in r²SCAN+rVV10 by our DFT code, boron has only two neighbours within 2 Å at 2 of 2 sites. The learned potential's fast quench often leaves such atoms, which a real glass needn't have. In r²SCAN+rVV10, cells with them typically have a harmonic mode at 1,800 to 2,100 cm⁻¹, which cells without them lack."]}, "run_times": ["r²SCAN+rVV10 relaxation, perturbation theory with a field and Allen–Feldman sums in our DFT code (98 atoms): 602 s on 16 vCPUs (AMD EPYC)."]}